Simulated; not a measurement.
{"formula": "MnPtHfO6", "space_group": "P4_2nm", "property": "band gap", "method": {"name": "HSE06, without phonons or spin–orbit coupling, but for the values that name the coupling", "program": "dft", "known_error": "In our tests on 44 magnetic insulators of 3d metals, HSE06 missed the measured gap, mostly an edge of absorption, by 0.7 eV on average, and was usually too wide."}, "notes": ["Whether the gap is direct is judged in the zone of the magnetic cell, which is twice as large as the crystal's primitive cell and folds its bands.", "That is with the moments along c, and is only an estimate, since a magnet's band edges may be other states in the two methods.", "The remaining notes are on the crystal's structure and ground state.", "r²SCAN+U can choose the wrong magnetic order, or give one to a crystal that really has none."], "structure": {"cell": {"a": 4.623, "c": 9.202}, "sites": [["Mn", "2a", 0, 0, 0], ["Pt", "2a", 0, 0, 0.3369], ["Hf", "2a", 0, 0, 0.6658], ["O", "4c", 0.1834, 0.1834, 0.1615], ["O", "4c", 0.1935, 0.1935, 0.8425], ["O", "4c", 0.208, 0.208, 0.5011]], "relaxed_in": "r²SCAN+U (U = 1.7 eV on Mn)", "starting_structure": "a calculated one from the Alexandria database"}, "values": {"band_gap_eV": 2.11, "gap_type": "indirect", "least_direct_gap_eV": 2.42, "band_gap_with_spin_orbit_eV": 2.15, "sizes_of_the_largest_moments_within_atomic_spheres_μB": {"Mn": 2.65}}, "ground_state": {"method": "r²SCAN+U", "program": "dft", "energy_above_hull_meV_per_atom": 67, "band_gap_eV": 0.9, "band_gap_with_spin_orbit_eV": 0.93, "magnetic_order": "antiferromagnetic"}, "notes_on_the_results": {"notes": ["The gap with spin–orbit coupling is HSE06's, plus the 0.04 eV that the coupling adds to the gap in r²SCAN+U on this structure."]}, "run_times": {"this_property": ["HSE06 single point with band energies (36 atoms, 45 k-points, bands at 8 k-points, spin-polarised): 4.6 min on 32 vCPUs (AMD EPYC)."]}}